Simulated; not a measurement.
{"formula": "VNi12As3", "space_group": "P4/mmm", "property": "magnetocrystalline anisotropy and orbital moments", "method": {"name": "r²SCAN with spin–orbit coupling, in the projected form, by second variation, summed by tetrahedra, without the spins' canting", "program": "dft", "known_error": "On 20 ferromagnetic metals in our tests, given their measured structures and orders, it had the measured easy direction for 16 and the anisotropy constant within a factor of two for 10, but another order can reverse its sign. r²SCAN has no unique form for spins that can tilt. On 60 random magnets with small cells, in the DFT code but with smearing, older PAW data and coarser k-meshes, the spin–orbit part in its multicollinear form, which we trust less, differed from the projected form's by a median of 21%, and had the other sign for 6."}, "notes": ["The anisotropy field is 2K/M, the magnetic hardness is √(K/μ₀M²), and the bound on the energy product is for a coercivity as large as that field.", "The anisotropy is for 0 K, and includes the dipolar energy. We haven't tested the orbital moments against measurements.", "An element's sites are numbered as they come in the structure."], "caution": "The crystal's structure or ground state is in some doubt; see the notes after the results.", "values": {"anisotropy_constant_MJ_per_m3": 0.25, "anisotropy_energy_meV_per_magnetic_atom": 0.035, "easy_axis": "c", "direction_is_clear_of_the_k_point_error": true, "anisotropy_field_T": 2.8, "magnetic_hardness_parameter": 2.54, "bound_on_the_energy_product_kJ_per_m3": 10, "spin_magnetisation_T": 0.22, "orbital_moments_μB": {"spins along c": {"V": -0.008, "Ni2": 0.019, "Ni3": 0.02, "Ni5": 0.04, "As1": 0.002}, "spins along a": {"V": -0.004, "Ni2": 0.041, "Ni3": 0.029, "Ni5": 0.03, "As1": 0.002}}}, "structure": {"cell": {"a": 3.54, "c": 14.28}, "sites": [["V", "1a", 0, 0, 0], ["Ni", "1c", 0.5, 0.5, 0], ["Ni", "1d", 0.5, 0.5, 0.5], ["Ni", "2h", 0.5, 0.5, 0.2481], ["Ni", "4i", 0, 0.5, 0.12], ["Ni", "4i", 0, 0.5, 0.3739], ["As", "1b", 0, 0, 0.5], ["As", "2g", 0, 0, 0.2493]], "relaxed_in": "r²SCAN", "starting_structure": "a calculated one from the Alexandria database"}, "ground_state": {"method": "r²SCAN", "program": "dft", "energy_above_hull_meV_per_atom": 63, "magnetic_order": "ferromagnetic", "kind_of_order_is_decided_in_this_method": false}, "notes_on_the_results": {"notes": ["Spin–orbit coupling is added to the collinear state by second variation. In r²SCAN the spin moments within atomic spheres are V 0.24, Ni1 0.03, Ni2 0.42, Ni3 0.35, Ni5 0.46, As1 0.06, As2 0.05 μB. The magnetic atoms are taken to be those of V, Ni2, Ni3 and Ni5.", "The easy axis is c. Spins at right angles to it, along a, cost 0.0348 meV per magnetic atom more, so K = 0.249 MJ/m³, to within about 0.079 from the k-points and how they are summed.", "In meV per magnetic atom, the energy along a less that along c is made of +0.0312 from spin–orbit coupling in second variation with smearing, +0.0045 from removing the smearing and −0.0009 from the dipolar fields between the atoms (without a sample's shape). Half the change in each element's spin–orbit energy is V +0.0034, Ni +0.0324, As −0.0039. That splits what two elements cause together equally between them, and would add up to the first part if second order were exact.", "Orbital moments are means over a site's atoms, projected on orthogonalised (Löwdin) atomic orbitals, in second variation, and positive where parallel to the atom's spin.", "The dipolar part is summed over the spin density of the run without spin–orbit coupling. It leaves out each atom's field on itself, taking an atom to be all the points that lie nearest to it.", "In its projected form, r²SCAN sees the spin density only along the direction that is being tested, so a tilt of the spins away from that direction has no exchange field. Symmetry lets the spins cant when they lie along some of these directions. The projected form leaves out the energy of that canting, which can exceed the whole anisotropy, and reverse its sign.", "The finest k-mesh has 2,904 points. The directions' energies are summed on it by tetrahedra, which have no smearing but converge more slowly with the k-mesh. The density, the spin and orbital moments and the elements' shares have a Gaussian smearing of 0.1 eV. The PAW data and the cutoff, of 528 eV, are the defaults of the DFT code.", "The remaining notes are on the crystal's structure and ground state.", "The magnetic order is undecided, since the lowest states are too close to rank with confidence. DFT often gives a metal weak moments that the real one lacks, so this one's may not be real."]}, "run_times": {"this_property": ["r²SCAN single point (16 atoms, 363 k-points, spin-polarised): 30 s on 8 vCPUs (Intel Xeon).", "NumPy and SciPy, dipolar sum over the spin density: 5 s on 8 vCPUs (Intel Xeon).", "r²SCAN single point with force-theorem magnetic anisotropy, continued from the converged state (16 atoms, 363 k-points, 2,904-point k-mesh for the non-self-consistent bands, spin-polarised): 5.0 min on 8 vCPUs (Intel Xeon).", "Together these used 44 vCPU-minutes."]}}